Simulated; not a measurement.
{"formula": "YSc3(BO3)4", "space_group": "P-1", "property": "surface energy and band edges", "of": {"face": "(0 1 0)", "terminations": ["2 O, with YScB2O2 at 0.85 Å beneath it as cut", "O, with O at 0.11 Å and Sc2B2O2 at 0.84 Å beneath it as cut"]}, "method": {"name": "r²SCAN on a slab, with HSE06 for the band edges that are marked so", "program": "dft", "known_error": "In our tests on ten faces, ionisation energies were on average 0.4 eV off in HSE06 and 0.8 in r²SCAN, and up to 1.1 and 1.7 too low (MgO), and seven faces' affinities 0.3 and 0.4 eV off on average, and up to 0.9 and 1.2; the surface energy is untested."}, "notes": ["The band edges are the crystal's own, and leave out the face's states in the gap, which either side may hold.", "The cut breaks 8.2 Sc–O (2.11 to 2.16 Å) and 2.7 Y–O (2.26 Å) bonds per nm², for the two new faces together.", "The slab's two sides differ, so its energy and stress are their means, and any pair of numbers is in the order of the terminations.", "The slab is bare and stoichiometric. A learned potential (PET-OMat) chose its cut and starting positions, from which r²SCAN relaxed it, with its middle held. A reconstruction may have been missed.", "The remaining notes are on the crystal's structure and ground state.", "The gap in r²SCAN is typically 20 to 30% too narrow, by our tests."], "structure": {"cell": {"a": 4.812, "b": 5.901, "c": 7.639, "alpha": 105.11, "beta": 90.13, "gamma": 90.04}, "sites": [["Y", "1a", 0, 0, 0], ["Sc", "1b", 0, 0, 0.5], ["Sc", "1e", 0.5, 0.5, 0], ["Sc", "1h", 0.5, 0.5, 0.5], ["B", "2i", 0.0025, 0.4933, 0.7461], ["B", "2i", 0.4973, 0.9966, 0.2588], ["O", "2i", 0.1436, 0.3534, 0.6007], ["O", "2i", 0.1512, 0.6267, 0.8909], ["O", "2i", 0.2124, 0.997, 0.2637], ["O", "2i", 0.2847, 0.4955, 0.2509], ["O", "2i", 0.3513, 0.8536, 0.6061], ["O", "2i", 0.3721, 0.1506, 0.8874]], "relaxed_in": "r²SCAN", "starting_structure": "a guess, made by putting other elements into another crystal's structure, and relaxing or resizing it with learned potentials", "slab": {"atoms": 60, "thickness_A": 17.1, "surface_cell": {"a": 4.81, "b": 7.64, "gamma": 89.9}}}, "values": {"mean_surface_energy_J_per_m2": 0.93, "ionisation_energy_eV": [7.17, 7.45], "electron_affinity_eV": [2.39, 2.67], "ionisation_energy_hse06_eV": [8.02, 8.29], "electron_affinity_hse06_eV": [1.76, 2.03], "filled_surface_states_above_valence_top_eV": 0.53, "mean_tensile_surface_stress_averaged_over_directions_N_per_m": 1.3, "outer_atoms_move_out_from_slab_middle_A": [{"O": -0.09}, {"O": -0.12}]}, "ground_state": {"method": "r²SCAN", "program": "dft", "energy_above_hull_meV_per_atom": 14, "magnetic_order": "none"}, "run_times": {"this_property": ["The learned potential PET-OMat, first guess at the structure, which DFT may not use (20 atoms): 15 s on 4 vCPUs (AMD EPYC).", "The learned potential PET-OMat, screening and relaxations of candidate slabs, 4 runs: from 92 s (at most 128 atoms, 1 face) to 20 min (at most 128 atoms, 14 faces) on 16 vCPUs (AMD EPYC), summing to 31 min.", "r²SCAN relaxation in a fixed cell, 6 runs (cell with vacuum): from 19 s (40 atoms, 12 k-points, 5 steps) to 57 s (120 atoms, 6 k-points, 6 steps) on 16 vCPUs (AMD EPYC), summing to 3.2 min.", "r²SCAN single point, 12 runs: from 5 s (20 atoms, 81 k-points) to 44 s (120 atoms, 9 k-points, cell with vacuum) on 16 vCPUs (AMD EPYC), summing to 3.9 min.", "r²SCAN single point (40 atoms, 6 k-points, cell with vacuum): 22 s on 4 vCPUs (AMD EPYC).", "r²SCAN single point with band energies, 3 runs (cell with vacuum): from 51 s (60 atoms, 15 k-points, bands at 29 k-points) to 77 s (120 atoms, 9 k-points, bands at 17 k-points) on 16 vCPUs (AMD EPYC), summing to 3.3 min.", "r²SCAN single point with band energies, 2 runs (20 atoms, bands at 1 k-point): 7 s (24 k-points) and 10 s (45 k-points) on 4 vCPUs (AMD EPYC).", "HSE06 single point with band energies (20 atoms, 24 k-points, bands at 2 k-points): 15 s on 16 vCPUs (AMD EPYC).", "HSE06 single point, 3 runs (cell with vacuum): from 37 s (40 atoms, 6 k-points) to 86 s (80 atoms, 4 k-points) on 16 vCPUs (AMD EPYC), summing to 3.4 min.", "Together these used 12 vCPU-hours.", "These runs were for 3 cuts of its faces together."]}}